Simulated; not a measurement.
{"material": "amorphous B₁O₀.₃₃N₀.₇₈ on GaN", "family": "amorphous insulators on GaN and silicon carbide", "design": {"channel": "GaN", "host": "B", "guest": null, "share": 0.1, "nitrogen": 0.7}, "what": "one periodic stack of amorphous B₁O₀.₃₃N₀.₇₈ and GaN(0001), with two interfaces", "formula": "Ga120B75H18N183O27", "method": "Quenched from the melt with the learned potential PET-MAD, and partly relaxed in r²SCAN with the channel's inner planes held. The barriers use this stack's line-up, HSE06 edges for the channel, and dielectric-dependent PBE0 edges for the vibrating glass. The channel is two mirrored halves, whose backs are capped with hydrogen and face each other across a gap.", "check_against_measurements": {"summary": "Barriers for holes were compared with 18 photoemission values from three groups, mostly of simple oxides on GaN. A change of insulator within one group's values was 0.63 eV off, against 1.03 eV for predicting no change, but among the metal oxides alone it was hardly better than predicting no change. Barriers for electrons failed the same check (1.6 eV off, no better than no change), and oxynitrides, the interface's own dipole and the other properties are unchecked.", "properties": {"barrier for holes": {"bar": "missed, with an error in a change of 0.63 eV, where 0.5 was allowed and predicting no change gives 1.03", "least_change_taken_as_resolved": "0.65 eV"}}, "failed": {"barrier for electrons": "an error in a change of 1.63 eV, against a bar of 0.50 and 1.60 for predicting no change"}}, "known_limit": "Against 12 measured cases on GaN and SiC, ten of this method's conduction edges were within about 0.8 eV, as often high as low. MgO's was about 3 eV too low, and that of an oxide of Al and Ti 1.5 eV too high. So a change in the barrier for electrons between insulators was no better than predicting none.", "caveats": ["By our own rule, a cell is partly crystallised if its cations' strongest Bragg peak is over half a perfect crystal's. Glassy ones have 0.15 to 0.4 of it, and some lie between.", "The hybrid's gaps of these glasses can miss those of real films by about 2 eV either way. Silica's is 9.9 eV against a measured 8.9 (Afanas'ev and Stesmans, 2000), and MgO's barriers on GaN are 2.3 eV for holes and 0.1 for electrons, against a measured 1.2 and 2.8 (Supardan and colleagues, 2019)."], "quench_ps": 13.8, "partly_crystallised": false, "strongest_bragg_peak_of_the_cations": 0.138, "barriers_ev": {"electrons": null, "holes": null}, "r2scan_gap_at_one_k_point_ev": 0.031, "largest_force_left_ev_angstrom": 0.048, "structure_from_learned_potential": {"lattice_angstrom": [[9.567, 5.524, 0.0], [-9.567, 5.524, 0.0], [0.0, 0.0, 47.709]], "sites_fractional": [["Ga", 0.0021, 0.5037, 0.5896], ["Ga", 0.1632, 0.8344, 0.585], ["Ga", 0.005, 0.0045, 0.5841], ["Ga", 0.1671, 0.3304, 0.5878], ["Ga", 0.3373, 0.6692, 0.5828], ["Ga", 0.3334, 0.1669, 0.5881], ["Ga", 0.5206, 0.5041, 0.5908], ["Ga", 0.6756, 0.8407, 0.5921], ["Ga", 0.4974, 1.0, 0.5862], ["Ga", 0.6582, 0.3239, 0.5875], ["Ga", 0.8399, 0.6723, 0.5842], ["Ga", 0.8271, 0.1557, 0.5866], ["N", 0.1686, 0.6673, 0.5738], ["N", 0.3316, 0.0002, 0.574], ["N", 0.1737, 0.1734, 0.5733], ["N", 0.3413, 0.4999, 0.5787], ["N", 0.5061, 0.8351, 0.5758], ["N", 0.4992, 0.3338, 0.5746], ["N", 0.6703, 0.672, 0.5741], ["N", 0.8346, 0.9966, 0.5728], ["N", 0.6658, 0.1652, 0.5739], ["N", 0.8322, 0.4965, 0.5762], ["N", 0.0026, 0.8358, 0.5714], ["N", 0.9984, 0.332, 0.5771], ["Ga", 0.1658, 0.6666, 0.5325], ["Ga", 0.333, 0.0007, 0.533], ["Ga", 0.1681, 0.1674, 0.5327], ["Ga", 0.3351, 0.4984, 0.5337], ["Ga", 0.5034, 0.835, 0.5334], ["Ga", 0.4998, 0.3337, 0.5336], ["Ga", 0.6664, 0.668, 0.5336], ["Ga", 0.8325, 0.9984, 0.5328], ["Ga", 0.6668, 0.1671, 0.5329], ["Ga", 0.8329, 0.499, 0.5338], ["Ga", 0.0, 0.8338, 0.5316], ["Ga", 0.9994, 0.3329, 0.5341], ["N", 0.0, 0.5, 0.5202], ["N", 0.1667, 0.8333, 0.5202], ["N", 0.0, 0.0, 0.5202], ["N", 0.1667, 0.3333, 0.5202], ["N", 0.3333, 0.6667, 0.5202], ["N", 0.3333, 0.1667, 0.5202], ["N", 0.5, 0.5, 0.5202], ["N", 0.6667, 0.8333, 0.5202], ["N", 0.5, 0.0, 0.5202], ["N", 0.6667, 0.3333, 0.5202], ["N", 0.8333, 0.6667, 0.5202], ["N", 0.8333, 0.1667, 0.5202], ["Ga", 0.0, 0.5, 0.4792], ["Ga", 0.1667, 0.8333, 0.4792], ["Ga", 0.0, 0.0, 0.4792], ["Ga", 0.1667, 0.3333, 0.4792], ["Ga", 0.3333, 0.6667, 0.4792], ["Ga", 0.3333, 0.1667, 0.4792], ["Ga", 0.5, 0.5, 0.4792], ["Ga", 0.6667, 0.8333, 0.4792], ["Ga", 0.5, 0.0, 0.4792], ["Ga", 0.6667, 0.3333, 0.4792], ["Ga", 0.8333, 0.6667, 0.4792], ["Ga", 0.8333, 0.1667, 0.4792], ["N", 0.1667, 0.6667, 0.4658], ["N", 0.3333, 1.0, 0.4658], ["N", 0.1667, 0.1667, 0.4658], ["N", 0.3333, 0.5, 0.4658], ["N", 0.5, 0.8333, 0.4658], ["N", 0.5, 0.3333, 0.4658], ["N", 0.6667, 0.6667, 0.4658], ["N", 0.8333, 1.0, 0.4658], ["N", 0.6667, 0.1667, 0.4658], ["N", 0.8333, 0.5, 0.4658], ["N", 0.0, 0.8333, 0.4658], ["N", 1.0, 0.3333, 0.4658], ["Ga", 0.1667, 0.6667, 0.4248], ["Ga", 0.3333, 1.0, 0.4248], ["Ga", 0.1667, 0.1667, 0.4248], ["Ga", 0.3333, 0.5, 0.4248], ["Ga", 0.5, 0.8333, 0.4248], ["Ga", 0.5, 0.3333, 0.4248], ["Ga", 0.6667, 0.6667, 0.4248], ["Ga", 0.8333, 1.0, 0.4248], ["Ga", 0.6667, 0.1667, 0.4248], ["Ga", 0.8333, 0.5, 0.4248], ["Ga", 0.0, 0.8333, 0.4248], ["Ga", 1.0, 0.3333, 0.4248], ["N", 0.0, 0.5, 0.4114], ["N", 0.1667, 0.8333, 0.4114], ["N", 0.0, 0.0, 0.4114], ["N", 0.1667, 0.3333, 0.4114], ["N", 0.3333, 0.6667, 0.4114], ["N", 0.3333, 0.1667, 0.4114], ["N", 0.5, 0.5, 0.4114], ["N", 0.6667, 0.8333, 0.4114], ["N", 0.5, 0.0, 0.4114], ["N", 0.6667, 0.3333, 0.4114], ["N", 0.8333, 0.6667, 0.4114], ["N", 0.8333, 0.1667, 0.4114], ["Ga", 0.0, 0.5, 0.3704], ["Ga", 0.1667, 0.8333, 0.3704], ["Ga", 0.0, 0.0, 0.3704], ["Ga", 0.1667, 0.3333, 0.3704], ["Ga", 0.3333, 0.6667, 0.3704], ["Ga", 0.3333, 0.1667, 0.3704], ["Ga", 0.5, 0.5, 0.3704], ["Ga", 0.6667, 0.8333, 0.3704], ["Ga", 0.5, 0.0, 0.3704], ["Ga", 0.6667, 0.3333, 0.3704], ["Ga", 0.8333, 0.6667, 0.3704], ["Ga", 0.8333, 0.1667, 0.3704], ["N", 0.1667, 0.6667, 0.3569], ["N", 0.3333, 1.0, 0.3569], ["N", 0.1667, 0.1667, 0.3569], ["N", 0.3333, 0.5, 0.3569], ["N", 0.5, 0.8333, 0.3569], ["N", 0.5, 0.3333, 0.3569], ["N", 0.6667, 0.6667, 0.3569], ["N", 0.8333, 1.0, 0.3569], ["N", 0.6667, 0.1667, 0.3569], ["N", 0.8333, 0.5, 0.3569], ["N", 0.0, 0.8333, 0.3569], ["N", 1.0, 0.3333, 0.3569], ["H", 0.3333, 1.0, 0.3356], ["H", 0.1667, 0.1667, 0.3356], ["H", 0.3333, 0.5, 0.3356], ["H", 0.5, 0.8333, 0.3356], ["H", 0.6667, 0.6667, 0.3356], ["H", 0.6667, 0.1667, 0.3356], ["H", 0.8333, 0.5, 0.3356], ["H", 0.0, 0.8333, 0.3356], ["H", 1.0, 0.3333, 0.3356], ["Ga", 0.0001, 0.4926, 0.0036], ["Ga", 0.1662, 0.8353, 0.0033], ["Ga", 0.0017, 0.0056, 0.0002], ["Ga", 0.1738, 0.3345, 0.9988], ["Ga", 0.3335, 0.6681, 0.0026], ["Ga", 0.3436, 0.1698, 0.9987], ["Ga", 0.4955, 0.5022, 0.9964], ["Ga", 0.6579, 0.8257, 0.9976], ["Ga", 0.4882, 0.9889, 0.9974], ["Ga", 0.6614, 0.3274, 0.0068], ["Ga", 0.8364, 0.6666, 0.0045], ["Ga", 0.8218, 0.1421, 0.9989], ["N", 0.1609, 0.6621, 0.016], ["N", 0.3323, 0.0004, 0.0148], ["N", 0.1728, 0.1676, 0.0119], ["N", 0.3325, 0.5004, 0.0138], ["N", 0.4997, 0.8336, 0.014], ["N", 0.5027, 0.3386, 0.0143], ["N", 0.6686, 0.6619, 0.0137], ["N", 0.8326, 0.9897, 0.014], ["N", 0.6625, 0.1585, 0.0107], ["N", 0.8328, 0.4945, 0.0137], ["N", 0.0003, 0.8378, 0.0142], ["N", 0.9935, 0.3197, 0.0112], ["Ga", 0.1671, 0.6669, 0.056], ["Ga", 0.3341, 0.0009, 0.0548], ["Ga", 0.1682, 0.1668, 0.0539], ["Ga", 0.334, 0.5002, 0.0545], ["Ga", 0.5006, 0.8338, 0.0544], ["Ga", 0.4981, 0.3346, 0.0551], ["Ga", 0.6652, 0.666, 0.0543], ["Ga", 0.833, 0.9975, 0.0547], ["Ga", 0.6656, 0.163, 0.0546], ["Ga", 0.8341, 0.5003, 0.0561], ["Ga", 0.001, 0.8352, 0.0553], ["Ga", 0.9997, 0.3304, 0.0542], ["N", 0.0, 0.5, 0.0679], ["N", 0.1667, 0.8333, 0.0679], ["N", 0.0, 0.0, 0.0679], ["N", 0.1667, 0.3333, 0.0679], ["N", 0.3333, 0.6667, 0.0679], ["N", 0.3333, 0.1667, 0.0679], ["N", 0.5, 0.5, 0.0679], ["N", 0.6667, 0.8333, 0.0679], ["N", 0.5, 0.0, 0.0679], ["N", 0.6667, 0.3333, 0.0679], ["N", 0.8333, 0.6667, 0.0679], ["N", 0.8333, 0.1667, 0.0679], ["Ga", 0.0, 0.5, 0.1089], ["Ga", 0.1667, 0.8333, 0.1089], ["Ga", 0.0, 0.0, 0.1089], ["Ga", 0.1667, 0.3333, 0.1089], ["Ga", 0.3333, 0.6667, 0.1089], ["Ga", 0.3333, 0.1667, 0.1089], ["Ga", 0.5, 0.5, 0.1089], ["Ga", 0.6667, 0.8333, 0.1089], ["Ga", 0.5, 0.0, 0.1089], ["Ga", 0.6667, 0.3333, 0.1089], ["Ga", 0.8333, 0.6667, 0.1089], ["Ga", 0.8333, 0.1667, 0.1089], ["N", 0.1667, 0.6667, 0.1223], ["N", 0.3333, 1.0, 0.1223], ["N", 0.1667, 0.1667, 0.1223], ["N", 0.3333, 0.5, 0.1223], ["N", 0.5, 0.8333, 0.1223], ["N", 0.5, 0.3333, 0.1223], ["N", 0.6667, 0.6667, 0.1223], ["N", 0.8333, 1.0, 0.1223], ["N", 0.6667, 0.1667, 0.1223], ["N", 0.8333, 0.5, 0.1223], ["N", 0.0, 0.8333, 0.1223], ["N", 1.0, 0.3333, 0.1223], ["Ga", 0.1667, 0.6667, 0.1633], ["Ga", 0.3333, 1.0, 0.1633], ["Ga", 0.1667, 0.1667, 0.1633], ["Ga", 0.3333, 0.5, 0.1633], ["Ga", 0.5, 0.8333, 0.1633], ["Ga", 0.5, 0.3333, 0.1633], ["Ga", 0.6667, 0.6667, 0.1633], ["Ga", 0.8333, 1.0, 0.1633], ["Ga", 0.6667, 0.1667, 0.1633], ["Ga", 0.8333, 0.5, 0.1633], ["Ga", 0.0, 0.8333, 0.1633], ["Ga", 1.0, 0.3333, 0.1633], ["N", 0.0, 0.5, 0.1767], ["N", 0.1667, 0.8333, 0.1767], ["N", 0.0, 0.0, 0.1767], ["N", 0.1667, 0.3333, 0.1767], ["N", 0.3333, 0.6667, 0.1767], ["N", 0.3333, 0.1667, 0.1767], ["N", 0.5, 0.5, 0.1767], ["N", 0.6667, 0.8333, 0.1767], ["N", 0.5, 0.0, 0.1767], ["N", 0.6667, 0.3333, 0.1767], ["N", 0.8333, 0.6667, 0.1767], ["N", 0.8333, 0.1667, 0.1767], ["Ga", 0.0, 0.5, 0.2178], ["Ga", 0.1667, 0.8333, 0.2178], ["Ga", 0.0, 0.0, 0.2178], ["Ga", 0.1667, 0.3333, 0.2178], ["Ga", 0.3333, 0.6667, 0.2178], ["Ga", 0.3333, 0.1667, 0.2178], ["Ga", 0.5, 0.5, 0.2178], ["Ga", 0.6667, 0.8333, 0.2178], ["Ga", 0.5, 0.0, 0.2178], ["Ga", 0.6667, 0.3333, 0.2178], ["Ga", 0.8333, 0.6667, 0.2178], ["Ga", 0.8333, 0.1667, 0.2178], ["N", 0.1667, 0.6667, 0.2312], ["N", 0.3333, 1.0, 0.2312], ["N", 0.1667, 0.1667, 0.2312], ["N", 0.3333, 0.5, 0.2312], ["N", 0.5, 0.8333, 0.2312], ["N", 0.5, 0.3333, 0.2312], ["N", 0.6667, 0.6667, 0.2312], ["N", 0.8333, 1.0, 0.2312], ["N", 0.6667, 0.1667, 0.2312], ["N", 0.8333, 0.5, 0.2312], ["N", 0.0, 0.8333, 0.2312], ["N", 1.0, 0.3333, 0.2312], ["H", 0.3333, 1.0, 0.2525], ["H", 0.1667, 0.1667, 0.2525], ["H", 0.3333, 0.5, 0.2525], ["H", 0.5, 0.8333, 0.2525], ["H", 0.6667, 0.6667, 0.2525], ["H", 0.6667, 0.1667, 0.2525], ["H", 0.8333, 0.5, 0.2525], ["H", 0.0, 0.8333, 0.2525], ["H", 1.0, 0.3333, 0.2525], ["N", 0.6885, 0.7383, 0.7343], ["B", 0.978, 0.2927, 0.7813], ["N", 0.2923, 0.7686, 0.6369], ["N", 0.5679, 0.8991, 0.6543], ["B", 0.8957, 0.9648, 0.8248], ["B", 0.0549, 0.5813, 0.7363], ["B", 0.9502, 0.6516, 0.7734], ["N", 0.1175, 0.416, 0.7815], ["B", 0.7706, 0.3774, 0.8991], ["O", 0.4518, 0.1366, 0.6685], ["N", 0.392, 0.9082, 0.7562], ["O", 0.5597, 0.6782, 0.9698], ["N", 0.0318, 0.5345, 0.9582], ["O", 0.0061, 0.0035, 0.9132], ["B", 0.382, 0.0452, 0.9478], ["N", 0.0174, 0.4487, 0.7206], ["N", 0.0208, 0.5725, 0.7662], ["B", 0.9502, 0.8356, 0.8082], ["N", 0.3833, 0.5157, 0.7791], ["N", 0.1752, 0.4108, 0.9573], ["N", 0.6063, 0.8127, 0.9268], ["O", 0.112, 0.8376, 0.6239], ["B", 0.9464, 0.4376, 0.9357], ["B", 0.5528, 0.4023, 0.8936], ["B", 0.5137, 0.9172, 0.7669], ["B", 0.8449, 0.1506, 0.8231], ["B", 0.1436, 0.3885, 0.6484], ["B", 0.9968, 0.2187, 0.6844], ["B", 0.2375, 0.3959, 0.7849], ["O", 0.5068, 0.0372, 0.8204], ["N", 0.3061, 0.0842, 0.7471], ["B", 0.7206, 0.7916, 0.7059], ["N", 0.8218, 0.8166, 0.8202], ["B", 0.6578, 0.8366, 0.7488], ["B", 0.6195, 0.1247, 0.8851], ["O", 0.7, 0.9743, 0.9684], ["B", 0.4449, 0.8786, 0.6399], ["B", 0.8764, 0.6014, 0.8228], ["O", 0.9249, 0.8896, 0.957], ["N", 0.6366, 0.5281, 0.6265], ["N", 0.1512, 0.7969, 0.9628], ["B", 0.758, 0.1017, 0.7593], ["N", 0.5989, 0.2783, 0.63], ["B", 0.5278, 0.6049, 0.8638], ["B", 0.8423, 0.0383, 0.7182], ["B", 0.4043, 0.6539, 0.771], ["O", 0.2421, 0.5226, 0.6398], ["N", 0.7331, 0.1813, 0.8227], ["O", 0.8656, 0.7375, 0.6238], ["O", 0.0183, 0.5563, 0.6767], ["N", 0.8838, 0.4866, 0.9155], ["N", 0.9636, 0.7122, 0.8039], ["N", 0.0296, 0.3969, 0.8562], ["B", 0.1603, 0.1155, 0.8038], ["O", 0.4778, 0.3593, 0.7907], ["B", 0.1351, 0.8128, 0.8795], ["B", 0.6219, 0.1033, 0.802], ["O", 0.7206, 0.1712, 0.6569], ["O", 0.9045, 0.4903, 0.8257], ["O", 0.0798, 0.9002, 0.879], ["B", 0.6804, 0.4341, 0.6354], ["B", 0.3595, 0.9848, 0.8927], ["N", 0.5406, 0.4855, 0.8706], ["B", 0.1385, 0.4359, 0.8735], ["N", 0.2275, 0.916, 0.6673], ["N", 0.9265, 0.1878, 0.7111], ["N", 0.3311, 0.032, 0.919], ["O", 0.3411, 0.1648, 0.6268], ["B", 0.2061, 0.863, 0.7157], ["B", 0.1731, 0.5456, 0.9586], ["N", 0.3883, 0.3807, 0.9633], ["N", 0.2462, 0.2058, 0.7104], ["B", 0.048, 0.1284, 0.6393], ["O", 0.1239, 0.2776, 0.63], ["N", 0.3612, 0.9669, 0.7094], ["N", 0.172, 0.7301, 0.7289], ["N", 0.4857, 0.1149, 0.8846], ["B", 0.0411, 0.275, 0.9487], ["B", 0.1974, 0.6192, 0.6359], ["O", 0.275, 0.8657, 0.878], ["N", 0.4249, 0.4597, 0.6933], ["N", 0.4083, 0.9418, 0.9604], ["B", 0.9672, 0.444, 0.8408], ["O", 0.5902, 0.6744, 0.8393], ["B", 0.107, 0.912, 0.6815], ["B", 0.2879, 0.8036, 0.9602], ["B", 0.0326, 0.6672, 0.9611], ["B", 0.3345, 0.3296, 0.7025], ["B", 0.3251, 0.4472, 0.9489], ["N", 0.0197, 0.141, 0.9563], ["N", 0.6841, 0.4133, 0.8828], ["B", 0.3732, 0.0124, 0.7394], ["N", 0.6329, 0.057, 0.7753], ["O", 0.7459, 0.0493, 0.6194], ["N", 0.9314, 0.7512, 0.9167], ["B", 0.0412, 0.4611, 0.6905], ["N", 0.0254, 0.9943, 0.8094], ["N", 0.8026, 0.4341, 0.648], ["N", 0.9968, 0.1117, 0.6674], ["B", 0.6021, 0.7928, 0.8965], ["B", 0.6719, 0.4947, 0.8605], ["B", 0.4523, 0.1813, 0.6412], ["N", 0.8637, 0.669, 0.755], ["N", 0.2922, 0.6755, 0.9636], ["B", 0.9486, 0.6345, 0.9057], ["B", 0.2798, 0.7686, 0.7507], ["N", 0.1248, 0.9366, 0.7114], ["B", 0.7359, 0.6625, 0.7541], ["N", 0.4072, 0.5623, 0.9302], ["B", 0.002, 0.8881, 0.9021], ["N", 0.7527, 0.9907, 0.7425], ["N", 0.4681, 0.3058, 0.9161], ["B", 0.7146, 0.2823, 0.6469], ["N", 0.0678, 0.3621, 0.6741], ["B", 0.7164, 0.691, 0.8316], ["B", 0.5005, 0.4888, 0.7808], ["B", 0.4249, 0.2934, 0.9467], ["B", 0.5226, 0.6847, 0.9428], ["B", 0.6899, 0.9482, 0.9401], ["B", 0.3595, 0.0138, 0.6822], ["N", 0.2207, 0.2633, 0.793], ["N", 0.0229, 0.013, 0.6227], ["N", 0.661, 0.7657, 0.6303], ["N", 0.4848, 0.6723, 0.8842], ["B", 0.814, 0.1953, 0.92], ["O", 0.4738, 0.9975, 0.6248], ["B", 0.3464, 0.2543, 0.7959], ["B", 0.4339, 0.1683, 0.907], ["N", 0.8824, 0.2464, 0.7581], ["B", 0.7219, 0.6774, 0.6295], ["O", 0.9487, 0.208, 0.8042], ["N", 0.9836, 0.8784, 0.6659], ["O", 0.2893, 0.1213, 0.8078], ["B", 0.6154, 0.7953, 0.6554], ["N", 0.934, 0.3005, 0.9356], ["B", 0.9338, 0.969, 0.6776], ["N", 0.7568, 0.5861, 0.8385], ["B", 0.6735, 0.043, 0.6427], ["O", 0.0467, 0.6717, 0.8849], ["N", 0.8359, 0.9319, 0.6999], ["N", 0.0485, 0.5556, 0.6277], ["O", 0.7199, 0.8772, 0.88], ["N", 0.8409, 0.0399, 0.8405], ["B", 0.1368, 0.5494, 0.7742], ["N", 0.4092, 0.1731, 0.9616], ["N", 0.5345, 0.7935, 0.7663], ["B", 0.6152, 0.0829, 0.8397], ["B", 0.3708, 0.5673, 0.9017], ["B", 0.955, 0.5191, 0.6502], ["O", 0.6334, 0.5844, 0.7747], ["N", 0.6191, 0.7219, 0.6826], ["B", 0.5189, 0.586, 0.6885], ["B", 0.2206, 0.0791, 0.7236], ["O", 0.7674, 0.0568, 0.9222], ["N", 0.2396, 0.4728, 0.8906], ["B", 0.7354, 0.9821, 0.8627], ["N", 0.2764, 0.6592, 0.7681], ["B", 0.2115, 0.8446, 0.6423], ["B", 0.984, 0.0201, 0.9411], ["N", 0.7357, 0.2348, 0.9021], ["B", 0.9944, 0.8784, 0.635], ["B", 0.9436, 0.2994, 0.7303], ["O", 0.8967, 0.661, 0.9639], ["B", 0.9129, 0.7691, 0.9457], ["N", 0.6369, 0.033, 0.8661]]}, "structure_after_r2scan": {"lattice_angstrom": [[9.567, 5.524, 0.0], [-9.567, 5.524, 0.0], [0.0, 0.0, 47.709]], "sites_fractional": [["Ga", 0.9985, 0.5035, 0.5899], ["Ga", 0.1602, 0.8343, 0.5862], ["Ga", 0.0023, 0.0043, 0.5845], ["Ga", 0.1637, 0.3297, 0.5887], ["Ga", 0.334, 0.6685, 0.5841], ["Ga", 0.3303, 0.1672, 0.5882], ["Ga", 0.5177, 0.5036, 0.5911], ["Ga", 0.6725, 0.8424, 0.593], ["Ga", 0.4942, 0.9999, 0.5869], ["Ga", 0.6544, 0.3231, 0.5879], ["Ga", 0.8365, 0.6725, 0.5851], ["Ga", 0.8236, 0.1549, 0.5869], ["N", 0.1663, 0.6677, 0.574], ["N", 0.3281, 0.9998, 0.574], ["N", 0.171, 0.1739, 0.5733], ["N", 0.3377, 0.4991, 0.5784], ["N", 0.5026, 0.8347, 0.576], ["N", 0.497, 0.3338, 0.5743], ["N", 0.6677, 0.6723, 0.5742], ["N", 0.8318, 0.9964, 0.5728], ["N", 0.6624, 0.1649, 0.5738], ["N", 0.8285, 0.4962, 0.5763], ["N", 1.0, 0.8353, 0.5717], ["N", 0.9955, 0.3315, 0.577], ["Ga", 0.1658, 0.667, 0.533], ["Ga", 0.3324, 0.0004, 0.5334], ["Ga", 0.168, 0.1678, 0.533], ["Ga", 0.3348, 0.4984, 0.5343], ["Ga", 0.5029, 0.8347, 0.5339], ["Ga", 0.4995, 0.3338, 0.5337], ["Ga", 0.6662, 0.668, 0.534], ["Ga", 0.8321, 0.9981, 0.533], ["Ga", 0.6663, 0.167, 0.5331], ["Ga", 0.8324, 0.4991, 0.5342], ["Ga", 0.9998, 0.8336, 0.532], ["Ga", 0.9991, 0.3329, 0.5345], ["N", 0.0, 0.5, 0.5202], ["N", 0.1667, 0.8333, 0.5202], ["N", 0.0, 0.0, 0.5202], ["N", 0.1667, 0.3333, 0.5202], ["N", 0.3333, 0.6667, 0.5202], ["N", 0.3333, 0.1667, 0.5202], ["N", 0.5, 0.5, 0.5202], ["N", 0.6667, 0.8333, 0.5202], ["N", 0.5, 0.0, 0.5202], ["N", 0.6667, 0.3333, 0.5202], ["N", 0.8333, 0.6667, 0.5202], ["N", 0.8333, 0.1667, 0.5202], ["Ga", 0.0, 0.5, 0.4792], ["Ga", 0.1667, 0.8333, 0.4792], ["Ga", 0.0, 0.0, 0.4792], ["Ga", 0.1667, 0.3333, 0.4792], ["Ga", 0.3333, 0.6667, 0.4792], ["Ga", 0.3333, 0.1667, 0.4792], ["Ga", 0.5, 0.5, 0.4792], ["Ga", 0.6667, 0.8333, 0.4792], ["Ga", 0.5, 0.0, 0.4792], ["Ga", 0.6667, 0.3333, 0.4792], ["Ga", 0.8333, 0.6667, 0.4792], ["Ga", 0.8333, 0.1667, 0.4792], ["N", 0.1667, 0.6667, 0.4658], ["N", 0.3333, 1.0, 0.4658], ["N", 0.1667, 0.1667, 0.4658], ["N", 0.3333, 0.5, 0.4658], ["N", 0.5, 0.8333, 0.4658], ["N", 0.5, 0.3333, 0.4658], ["N", 0.6667, 0.6667, 0.4658], ["N", 0.8333, 1.0, 0.4658], ["N", 0.6667, 0.1667, 0.4658], ["N", 0.8333, 0.5, 0.4658], ["N", 0.0, 0.8333, 0.4658], ["N", 1.0, 0.3333, 0.4658], ["Ga", 0.1667, 0.6667, 0.4248], ["Ga", 0.3333, 1.0, 0.4248], ["Ga", 0.1667, 0.1667, 0.4248], ["Ga", 0.3333, 0.5, 0.4248], ["Ga", 0.5, 0.8333, 0.4248], ["Ga", 0.5, 0.3333, 0.4248], ["Ga", 0.6667, 0.6667, 0.4248], ["Ga", 0.8333, 1.0, 0.4248], ["Ga", 0.6667, 0.1667, 0.4248], ["Ga", 0.8333, 0.5, 0.4248], ["Ga", 0.0, 0.8333, 0.4248], ["Ga", 1.0, 0.3333, 0.4248], ["N", 0.0, 0.5, 0.4114], ["N", 0.1667, 0.8333, 0.4114], ["N", 0.0, 0.0, 0.4114], ["N", 0.1667, 0.3333, 0.4114], ["N", 0.3333, 0.6667, 0.4114], ["N", 0.3333, 0.1667, 0.4114], ["N", 0.5, 0.5, 0.4114], ["N", 0.6667, 0.8333, 0.4114], ["N", 0.5, 0.0, 0.4114], ["N", 0.6667, 0.3333, 0.4114], ["N", 0.8333, 0.6667, 0.4114], ["N", 0.8333, 0.1667, 0.4114], ["Ga", 0.0, 0.5, 0.3704], ["Ga", 0.1667, 0.8333, 0.3704], ["Ga", 0.0, 0.0, 0.3704], ["Ga", 0.1667, 0.3333, 0.3704], ["Ga", 0.3333, 0.6667, 0.3704], ["Ga", 0.3333, 0.1667, 0.3704], ["Ga", 0.5, 0.5, 0.3704], ["Ga", 0.6667, 0.8333, 0.3704], ["Ga", 0.5, 0.0, 0.3704], ["Ga", 0.6667, 0.3333, 0.3704], ["Ga", 0.8333, 0.6667, 0.3704], ["Ga", 0.8333, 0.1667, 0.3704], ["N", 0.1667, 0.6667, 0.3569], ["N", 0.3333, 1.0, 0.3569], ["N", 0.1667, 0.1667, 0.3569], ["N", 0.3333, 0.5, 0.3569], ["N", 0.5, 0.8333, 0.3569], ["N", 0.5, 0.3333, 0.3569], ["N", 0.6667, 0.6667, 0.3569], ["N", 0.8333, 1.0, 0.3569], ["N", 0.6667, 0.1667, 0.3569], ["N", 0.8333, 0.5, 0.3569], ["N", 0.0, 0.8333, 0.3569], ["N", 1.0, 0.3333, 0.3569], ["H", 0.3333, 1.0, 0.3356], ["H", 0.1667, 0.1667, 0.3356], ["H", 0.3333, 0.5, 0.3356], ["H", 0.5, 0.8333, 0.3356], ["H", 0.6667, 0.6667, 0.3356], ["H", 0.6667, 0.1667, 0.3356], ["H", 0.8333, 0.5, 0.3356], ["H", 0.0, 0.8333, 0.3356], ["H", 1.0, 0.3333, 0.3356], ["Ga", 0.0028, 0.4973, 0.0025], ["Ga", 0.1697, 0.8399, 0.0037], ["Ga", 0.0008, 0.9989, 0.0016], ["Ga", 0.1736, 0.3322, 0.996], ["Ga", 0.3357, 0.6722, 0.0019], ["Ga", 0.3456, 0.1728, 0.9987], ["Ga", 0.4949, 0.506, 0.9964], ["Ga", 0.6607, 0.8311, 0.9977], ["Ga", 0.4947, 0.9953, 0.9974], ["Ga", 0.6606, 0.3291, 0.0047], ["Ga", 0.8356, 0.6676, 0.0044], ["Ga", 0.8266, 0.1453, 0.997], ["N", 0.163, 0.6657, 0.0158], ["N", 0.3362, 0.0047, 0.0149], ["N", 0.172, 0.1664, 0.0114], ["N", 0.3304, 0.5021, 0.0133], ["N", 0.5015, 0.8372, 0.014], ["N", 0.5036, 0.3427, 0.0144], ["N", 0.6691, 0.6642, 0.0139], ["N", 0.8347, 0.9924, 0.0142], ["N", 0.6666, 0.1629, 0.011], ["N", 0.8339, 0.4963, 0.0129], ["N", 0.0013, 0.8352, 0.0153], ["N", 0.9963, 0.3239, 0.0104], ["Ga", 0.1671, 0.6668, 0.0557], ["Ga", 0.3347, 0.0016, 0.0549], ["Ga", 0.1684, 0.1674, 0.0536], ["Ga", 0.3332, 0.5001, 0.0539], ["Ga", 0.5006, 0.8343, 0.0544], ["Ga", 0.499, 0.3353, 0.0548], ["Ga", 0.6651, 0.666, 0.0543], ["Ga", 0.8328, 0.9982, 0.0546], ["Ga", 0.6662, 0.1639, 0.054], ["Ga", 0.8339, 0.4998, 0.0555], ["Ga", 0.0009, 0.8346, 0.0558], ["Ga", 0.9999, 0.3306, 0.0533], ["N", 0.0, 0.5, 0.0679], ["N", 0.1667, 0.8333, 0.0679], ["N", 0.0, 0.0, 0.0679], ["N", 0.1667, 0.3333, 0.0679], ["N", 0.3333, 0.6667, 0.0679], ["N", 0.3333, 0.1667, 0.0679], ["N", 0.5, 0.5, 0.0679], ["N", 0.6667, 0.8333, 0.0679], ["N", 0.5, 0.0, 0.0679], ["N", 0.6667, 0.3333, 0.0679], ["N", 0.8333, 0.6667, 0.0679], ["N", 0.8333, 0.1667, 0.0679], ["Ga", 0.0, 0.5, 0.1089], ["Ga", 0.1667, 0.8333, 0.1089], ["Ga", 0.0, 0.0, 0.1089], ["Ga", 0.1667, 0.3333, 0.1089], ["Ga", 0.3333, 0.6667, 0.1089], ["Ga", 0.3333, 0.1667, 0.1089], ["Ga", 0.5, 0.5, 0.1089], ["Ga", 0.6667, 0.8333, 0.1089], ["Ga", 0.5, 0.0, 0.1089], ["Ga", 0.6667, 0.3333, 0.1089], ["Ga", 0.8333, 0.6667, 0.1089], ["Ga", 0.8333, 0.1667, 0.1089], ["N", 0.1667, 0.6667, 0.1223], ["N", 0.3333, 1.0, 0.1223], ["N", 0.1667, 0.1667, 0.1223], ["N", 0.3333, 0.5, 0.1223], ["N", 0.5, 0.8333, 0.1223], ["N", 0.5, 0.3333, 0.1223], ["N", 0.6667, 0.6667, 0.1223], ["N", 0.8333, 1.0, 0.1223], ["N", 0.6667, 0.1667, 0.1223], ["N", 0.8333, 0.5, 0.1223], ["N", 0.0, 0.8333, 0.1223], ["N", 1.0, 0.3333, 0.1223], ["Ga", 0.1667, 0.6667, 0.1633], ["Ga", 0.3333, 1.0, 0.1633], ["Ga", 0.1667, 0.1667, 0.1633], ["Ga", 0.3333, 0.5, 0.1633], ["Ga", 0.5, 0.8333, 0.1633], ["Ga", 0.5, 0.3333, 0.1633], ["Ga", 0.6667, 0.6667, 0.1633], ["Ga", 0.8333, 1.0, 0.1633], ["Ga", 0.6667, 0.1667, 0.1633], ["Ga", 0.8333, 0.5, 0.1633], ["Ga", 0.0, 0.8333, 0.1633], ["Ga", 1.0, 0.3333, 0.1633], ["N", 0.0, 0.5, 0.1767], ["N", 0.1667, 0.8333, 0.1767], ["N", 0.0, 0.0, 0.1767], ["N", 0.1667, 0.3333, 0.1767], ["N", 0.3333, 0.6667, 0.1767], ["N", 0.3333, 0.1667, 0.1767], ["N", 0.5, 0.5, 0.1767], ["N", 0.6667, 0.8333, 0.1767], ["N", 0.5, 0.0, 0.1767], ["N", 0.6667, 0.3333, 0.1767], ["N", 0.8333, 0.6667, 0.1767], ["N", 0.8333, 0.1667, 0.1767], ["Ga", 0.0, 0.5, 0.2178], ["Ga", 0.1667, 0.8333, 0.2178], ["Ga", 0.0, 0.0, 0.2178], ["Ga", 0.1667, 0.3333, 0.2178], ["Ga", 0.3333, 0.6667, 0.2178], ["Ga", 0.3333, 0.1667, 0.2178], ["Ga", 0.5, 0.5, 0.2178], ["Ga", 0.6667, 0.8333, 0.2178], ["Ga", 0.5, 0.0, 0.2178], ["Ga", 0.6667, 0.3333, 0.2178], ["Ga", 0.8333, 0.6667, 0.2178], ["Ga", 0.8333, 0.1667, 0.2178], ["N", 0.1667, 0.6667, 0.2312], ["N", 0.3333, 1.0, 0.2312], ["N", 0.1667, 0.1667, 0.2312], ["N", 0.3333, 0.5, 0.2312], ["N", 0.5, 0.8333, 0.2312], ["N", 0.5, 0.3333, 0.2312], ["N", 0.6667, 0.6667, 0.2312], ["N", 0.8333, 1.0, 0.2312], ["N", 0.6667, 0.1667, 0.2312], ["N", 0.8333, 0.5, 0.2312], ["N", 0.0, 0.8333, 0.2312], ["N", 1.0, 0.3333, 0.2312], ["H", 0.3333, 1.0, 0.2525], ["H", 0.1667, 0.1667, 0.2525], ["H", 0.3333, 0.5, 0.2525], ["H", 0.5, 0.8333, 0.2525], ["H", 0.6667, 0.6667, 0.2525], ["H", 0.6667, 0.1667, 0.2525], ["H", 0.8333, 0.5, 0.2525], ["H", 0.0, 0.8333, 0.2525], ["H", 1.0, 0.3333, 0.2525], ["N", 0.6839, 0.7464, 0.7345], ["B", 0.9753, 0.3018, 0.7807], ["N", 0.2846, 0.7713, 0.6378], ["N", 0.5614, 0.9001, 0.6541], ["B", 0.8932, 0.9791, 0.8238], ["B", 0.0521, 0.5908, 0.7359], ["B", 0.9452, 0.6601, 0.7728], ["N", 0.1139, 0.425, 0.7813], ["B", 0.7742, 0.4046, 0.8989], ["O", 0.4482, 0.1422, 0.6682], ["N", 0.3886, 0.9172, 0.7568], ["O", 0.5698, 0.6911, 0.9695], ["N", 0.0385, 0.557, 0.9576], ["O", 0.0105, 0.0316, 0.9147], ["B", 0.3934, 0.0655, 0.9477], ["N", 0.0174, 0.4565, 0.7205], ["N", 0.0172, 0.582, 0.7657], ["B", 0.944, 0.8493, 0.807], ["N", 0.3804, 0.5257, 0.7797], ["N", 0.1803, 0.4347, 0.9554], ["N", 0.6119, 0.8325, 0.9274], ["O", 0.1052, 0.8389, 0.6242], ["B", 0.951, 0.4631, 0.9348], ["B", 0.5551, 0.4277, 0.8938], ["B", 0.5114, 0.9268, 0.7674], ["B", 0.8468, 0.1644, 0.8227], ["B", 0.1388, 0.3924, 0.6483], ["B", 0.9918, 0.2235, 0.6843], ["B", 0.2348, 0.406, 0.7851], ["O", 0.5074, 0.0526, 0.8209], ["N", 0.2894, 0.0818, 0.7474], ["B", 0.7131, 0.7958, 0.706], ["N", 0.8134, 0.8325, 0.8178], ["B", 0.6527, 0.8451, 0.7492], ["B", 0.6253, 0.1517, 0.8843], ["O", 0.7058, 0.9901, 0.9691], ["B", 0.4376, 0.8809, 0.6406], ["B", 0.8695, 0.6179, 0.8224], ["O", 0.9492, 0.9233, 0.9595], ["N", 0.6324, 0.5282, 0.6262], ["N", 0.1602, 0.8178, 0.9629], ["B", 0.7543, 0.1097, 0.7591], ["N", 0.5954, 0.2789, 0.6294], ["B", 0.5269, 0.63, 0.864], ["B", 0.8331, 0.0446, 0.7176], ["B", 0.4012, 0.6639, 0.7718], ["O", 0.2371, 0.5257, 0.6389], ["N", 0.7349, 0.1956, 0.8222], ["O", 0.8587, 0.7395, 0.6237], ["O", 0.0143, 0.5608, 0.6766], ["N", 0.8907, 0.5145, 0.915], ["N", 0.9556, 0.7243, 0.8029], ["N", 0.0254, 0.4224, 0.8578], ["B", 0.1588, 0.1268, 0.8038], ["O", 0.4758, 0.37, 0.7916], ["B", 0.1382, 0.8423, 0.879], ["B", 0.6219, 0.1158, 0.802], ["O", 0.7175, 0.1714, 0.6561], ["O", 0.8939, 0.504, 0.8258], ["O", 0.086, 0.9325, 0.8799], ["B", 0.6764, 0.4348, 0.6355], ["B", 0.3682, 0.011, 0.8913], ["N", 0.5408, 0.5117, 0.8717], ["B", 0.1367, 0.4696, 0.8747], ["N", 0.2215, 0.924, 0.6675], ["N", 0.9182, 0.1936, 0.7103], ["N", 0.3488, 0.0556, 0.919], ["O", 0.3379, 0.171, 0.6264], ["B", 0.2005, 0.8723, 0.7172], ["B", 0.1795, 0.5674, 0.9573], ["N", 0.384, 0.3933, 0.963], ["N", 0.225, 0.2085, 0.7123], ["B", 0.0438, 0.1314, 0.6397], ["O", 0.1194, 0.2802, 0.6298], ["N", 0.3562, 0.9791, 0.71], ["N", 0.17, 0.7389, 0.7289], ["N", 0.4914, 0.1438, 0.8827], ["B", 0.0445, 0.3033, 0.9475], ["B", 0.1911, 0.6223, 0.6362], ["O", 0.2777, 0.8931, 0.8771], ["N", 0.4033, 0.4647, 0.6957], ["N", 0.4176, 0.9604, 0.9604], ["B", 0.961, 0.4639, 0.8412], ["O", 0.5853, 0.696, 0.8392], ["B", 0.0974, 0.9144, 0.6818], ["B", 0.2972, 0.8239, 0.96], ["B", 0.0403, 0.6887, 0.9609], ["B", 0.3141, 0.3338, 0.705], ["B", 0.3289, 0.4671, 0.9478], ["N", 0.025, 0.1726, 0.9567], ["N", 0.6875, 0.4414, 0.8833], ["B", 0.3653, 0.0186, 0.7404], ["N", 0.6306, 0.0663, 0.7755], ["O", 0.737, 0.0456, 0.6187], ["N", 0.9413, 0.7815, 0.918], ["B", 0.0388, 0.4664, 0.6906], ["N", 0.0228, 0.0068, 0.8089], ["N", 0.7975, 0.4346, 0.6481], ["N", 0.9913, 0.1154, 0.6672], ["B", 0.6054, 0.8159, 0.8967], ["B", 0.6717, 0.5211, 0.861], ["B", 0.4481, 0.1845, 0.6412], ["N", 0.8561, 0.6706, 0.7535], ["N", 0.2999, 0.695, 0.9634], ["B", 0.9533, 0.6633, 0.9056], ["B", 0.2778, 0.7777, 0.7512], ["N", 0.1147, 0.9396, 0.7113], ["B", 0.7295, 0.668, 0.7541], ["N", 0.4162, 0.5811, 0.9298], ["B", 0.0086, 0.9175, 0.9031], ["N", 0.7459, 0.9981, 0.7419], ["N", 0.4741, 0.3272, 0.9166], ["B", 0.7107, 0.2828, 0.6468], ["N", 0.0633, 0.367, 0.6737], ["B", 0.7102, 0.7103, 0.8307], ["B", 0.497, 0.4986, 0.7817], ["B", 0.4286, 0.3107, 0.9467], ["B", 0.5322, 0.702, 0.9426], ["B", 0.693, 0.9681, 0.9404], ["B", 0.3527, 0.0206, 0.6827], ["N", 0.2189, 0.2743, 0.7935], ["N", 0.0175, 0.0156, 0.6227], ["N", 0.6534, 0.7647, 0.6309], ["N", 0.4851, 0.6992, 0.8845], ["B", 0.8131, 0.219, 0.9202], ["O", 0.4659, 0.9983, 0.6248], ["B", 0.3442, 0.2652, 0.7968], ["B", 0.4458, 0.1936, 0.9066], ["N", 0.8792, 0.2543, 0.7576], ["B", 0.7152, 0.6777, 0.6302], ["O", 0.9473, 0.2156, 0.8032], ["N", 0.9737, 0.8798, 0.666], ["O", 0.2873, 0.1313, 0.8083], ["B", 0.6064, 0.794, 0.6561], ["N", 0.9346, 0.3251, 0.9354], ["B", 0.9246, 0.972, 0.6775], ["N", 0.7527, 0.6078, 0.8385], ["B", 0.6685, 0.0421, 0.6427], ["O", 0.0474, 0.7014, 0.8841], ["N", 0.8234, 0.9362, 0.6988], ["N", 0.0424, 0.5574, 0.6277], ["O", 0.7244, 0.899, 0.8808], ["N", 0.8425, 0.0556, 0.8406], ["B", 0.1339, 0.5584, 0.7742], ["N", 0.4207, 0.1929, 0.962], ["N", 0.5314, 0.8031, 0.7668], ["B", 0.6176, 0.1005, 0.8395], ["B", 0.3719, 0.5959, 0.9021], ["B", 0.9502, 0.5217, 0.6506], ["O", 0.6306, 0.594, 0.7753], ["N", 0.6088, 0.7212, 0.6831], ["B", 0.5026, 0.5881, 0.6903], ["B", 0.2044, 0.0809, 0.7244], ["O", 0.7639, 0.0799, 0.9231], ["N", 0.2353, 0.5081, 0.8929], ["B", 0.7406, 0.0036, 0.863], ["N", 0.2731, 0.6682, 0.7685], ["B", 0.2049, 0.8489, 0.6431], ["B", 0.9953, 0.0515, 0.9425], ["N", 0.7375, 0.2607, 0.9022], ["B", 0.9875, 0.8815, 0.6356], ["B", 0.9399, 0.3063, 0.73], ["O", 0.9066, 0.6859, 0.9644], ["B", 0.9289, 0.7995, 0.9471], ["N", 0.6432, 0.0571, 0.8665]]}, "definitions": "The barrier for holes is the channel's valence edge less the insulator's, and that for electrons is the insulator's conduction edge less the channel's. By our own rule, the glass's valence edge passes over one filled level for every 20 anions, which in oxides usually puts it 0.2 to 0.7 eV under the highest, and with nitrogen can put it further. Its conduction edge passes over up to as many empty levels that are spread over fewer than ten atoms.", "notes_on_the_results": {"why_null": "Most of this design's stacks have no gap, so charge can cross their interfaces and pin the line-up. The mean barriers are left null, as are those of each stack with no gap."}, "run_times": ["r²SCAN and HSE06 on the channel's crystal (4 atoms): 11 s on 16 vCPUs (Intel Xeon).", "melt, quench and vibrations of the glass with PET-MAD, 6 runs (150 atoms): 3,141 to 7,347 s each on 4 vCPUs (AMD EPYC).", "r²SCAN relaxation of the glass in the DFT code, 6 runs (150 atoms): 185 to 853 s each on 16 vCPUs (AMD EPYC, Intel Xeon).", "levels of the glass in the DFT code, once with HSE06 and twice with dielectric-dependent PBE0, 6 runs (150 atoms): 237 to 1,122 s each on 16 vCPUs (AMD EPYC, Intel Xeon).", "melt and quench of the insulator on the channel with PET-MAD, 10 runs (333 atoms): 747 to 1,973 s each on 16 vCPUs (AMD EPYC, Intel Xeon).", "r²SCAN relaxation of the stack in the DFT code, 10 runs (423 atoms): 616 to 1,355 s each on 16 vCPUs (Intel Xeon)."]}